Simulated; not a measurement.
{"formula": "YP5O14", "space_group": "P1", "property": "spin–orbit splittings at the band edges", "method": {"name": "r²SCAN with spin–orbit coupling", "program": "dft", "known_error": "In our tests on 11 semiconductors with no atom heavier than tellurium, r²SCAN's split-off energies were typically 5% under the measured ones (in Carrier and Wei, arXiv:cond-mat/0403409), while its gaps are usually too narrow, and its spin splittings have had only one test against measurement (Sakano et al., arXiv:1205.3005)."}, "notes": ["The bands, and so the gap, were made self-consistent with spin–orbit coupling, with no atom moved.", "Coordinates of k are in the reciprocal axes of the conventional cell.", "The remaining notes are on the crystal's structure and ground state.", "The gap in r²SCAN is typically 20 to 30% too narrow, by our tests."], "values": {"r²SCAN_gap_without_the_coupling_eV": 6.24, "r²SCAN_gap_with_the_coupling_eV": 6.24, "valence_top_at": "zone-boundary point k = (0, 0.5, 0)", "conduction_bottom_at": "Γ", "valence_spin_splitting_meV": 0, "valence_spin_splitting_coefficient_α_eV_Å": "under 0.05", "conduction_spin_splitting_meV": 0, "conduction_spin_splitting_coefficient_α_eV_Å": "under 0.05"}, "structure": {"cell": {"a": 7.094, "b": 8.67, "c": 9.047, "alpha": 82.43, "beta": 77.19, "gamma": 70.15}, "sites": [["Y", "1a", 0.0077, -0.0067, 0.0041], ["Y", "1a", 0.472, 0.5022, 0.4726], ["P", "1a", 0.2764, 0.392, 0.1678], ["P", "1a", 0.3221, 0.9456, 0.4457], ["P", "1a", 0.369, 0.1179, 0.6888], ["P", "1a", 0.3769, 0.591, 0.8748], ["P", "1a", 0.4525, 0.0289, 0.1324], ["P", "1a", 0.8053, 0.9414, 0.6859], ["P", "1a", 0.8058, 0.4564, 0.9152], ["P", "1a", 0.8655, 0.6125, 0.1636], ["P", "1a", 0.8993, 0.1211, 0.4], ["P", "1a", 0.8991, 0.5952, 0.6044], ["O", "1a", 0.0427, 0.4649, 0.2312], ["O", "1a", 0.107, 0.5672, 0.5159], ["O", "1a", 0.1195, 0.0938, 0.4407], ["O", "1a", 0.2051, 0.1287, 0.8238], ["O", "1a", 0.2346, 0.7583, 0.8982], ["O", "1a", 0.2917, 0.2128, 0.1483], ["O", "1a", 0.3023, 0.7826, 0.4481], ["O", "1a", 0.3326, 0.9347, 0.0943], ["O", "1a", 0.312, 0.4599, 0.9998], ["O", "1a", 0.3822, 0.2591, 0.5821], ["O", "1a", 0.3909, 0.9653, 0.5913], ["O", "1a", 0.4087, 0.4117, 0.2623], ["O", "1a", 0.4159, 0.5174, 0.7282], ["O", "1a", 0.481, 0.9865, 0.3097], ["O", "1a", 0.5781, 0.0328, 0.7524], ["O", "1a", 0.5854, 0.5842, 0.9207], ["O", "1a", 0.6515, 0.0335, 0.0439], ["O", "1a", 0.6674, 0.5996, 0.2469], ["O", "1a", 0.7239, 0.6089, 0.5352], ["O", "1a", 0.7683, 0.2835, 0.4539], ["O", "1a", 0.8322, 0.7552, 0.7069], ["O", "1a", 0.8338, 0.9765, 0.5086], ["O", "1a", 0.8166, 0.2908, 0.981], ["O", "1a", 0.9247, 0.7625, 0.1457], ["O", "1a", 0.906, 0.5526, 0.9916], ["O", "1a", 0.9222, 0.0799, 0.2431], ["O", "1a", 0.9145, 0.457, 0.7452], ["O", "1a", 0.9401, 0.9889, 0.7594]], "relaxed_in": "r²SCAN", "starting_structure": "a guess, made by putting other elements into another crystal's structure, and relaxing or resizing it with learned potentials"}, "ground_state": {"method": "r²SCAN", "program": "dft", "energy_above_hull_meV_per_atom": 13, "magnetic_order": "none"}, "notes_on_the_results": {"notes": ["Without the coupling, neither edge is a threefold level that lies clear of the other bands, so no split-off energy is given.", "Spins at the valence edge: the band's two branches lie within 1 meV of each other. Near the zone-boundary point k = (0, 0.5, 0) they have no splitting that is linear in k, or one with a coefficient under 0.05 eV Å. The fit gives about 0.011, which is too small to be resolved here.", "Spins at the conduction edge: the band's two branches lie within 1 meV of each other. Near Γ they have no splitting that is linear in k, or one with a coefficient under 0.05 eV Å.", "The remaining notes are on the crystal's structure and ground state.", "The crystal lies 13 meV per atom above another structure of this formula, one from the Materials Project in space group C2/c."]}, "run_times": {"this_property": ["r²SCAN+SOC single point with band energies (40 atoms, 24 k-points, with a search for the band edges over many further k-points): 4.2 min on 16 vCPUs (Intel Xeon)."]}}